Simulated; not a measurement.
{"formula": "La8Bi5Te", "space_group": "I-4", "property": "electric field gradients and quadrupole couplings", "method": {"name": "r²SCAN+rVV10", "program": "dft", "known_error": "In our tests on 74 crystals, none a known magnet or with a U, 83 quadrupole couplings lay typically 10% from the measured ones, but small ones can be far off, and in four salts with nearly degenerate d orbitals Fe's Mössbauer splittings were mostly 1.6 to 3 times too large."}, "notes": ["The gradients are for atoms at rest. Vzz is the tensor's principal value of largest size. A coupling is the size of eQVzz/h, for the isotope's tabulated quadrupole moment Q (Stone, IAEA, INDC(NDS)-0833, 2021, and for Bi arXiv:2503.19488). A site's number counts its element's sites in the structure's order. The gradients are calculated with harder PAW data than usual, which can change the gradients at elements other than Bi by about a tenth.", "Spin–orbit coupling is left out, which can move the gradients at and beside Bi and Te. In our tests it moved some heavy elements' by next to nothing, and Bi's in Bi₂Se₃ by over half.", "The gradients are those of the magnetic state, whose order, uneven filling of the orbitals or slight distortion can give a site a gradient or an asymmetry that the structure's symmetry forbids. Where it makes a site's atoms differ, the largest is given. An NQR line leaves out the hyperfine field of that order, which would split it."], "caution": "Some of these results are doubtful; see the notes after them.", "structure": {"cell": {"a": 9.791, "c": 9.824}, "sites": [["La", "8g", 0.0703, 0.321, 0.9458], ["La", "8g", 0.073, 0.1828, 0.3022], ["Bi", "2a", 0, 0, 0], ["Bi", "8g", 0.1231, 0.2478, 0.6251], ["Te", "2c", 0, 0.5, 0.25]], "relaxed_in": "r²SCAN+rVV10", "starting_structure": "a calculated one from the Alexandria database"}, "values": {"sites": {"La1": {"Vzz_1e21_V_per_m2": -3.73, "asymmetry": 0.85, "isotope": "139La", "quadrupole_coupling_size_MHz": 18.6, "highest_NQR_line_MHz": 3.67}, "La2": {"Vzz_1e21_V_per_m2": -3.68, "asymmetry": 0.59, "isotope": "139La", "quadrupole_coupling_size_MHz": 18.3, "highest_NQR_line_MHz": 3.78}, "Bi1": {"Vzz_1e21_V_per_m2": 16.1, "asymmetry": 0.0, "Vzz_axis": "along c", "isotope": "209Bi", "quadrupole_coupling_size_MHz": 164, "highest_NQR_line_MHz": 27.3}, "Bi2": {"Vzz_1e21_V_per_m2": 14.0, "asymmetry": 0.05, "Vzz_axis": "at right angles to c", "isotope": "209Bi", "quadrupole_coupling_size_MHz": 142, "highest_NQR_line_MHz": 23.7}, "Te": {"Vzz_1e21_V_per_m2": 8.75, "asymmetry": 0.0}}}, "ground_state": {"method": "r²SCAN+rVV10", "program": "dft", "energy_above_hull_meV_per_atom": 44, "magnetic_order": "ferromagnetic", "kind_of_order_is_decided_in_this_method": false}, "notes_on_the_results": {"notes": ["By Löwdin's projections, Bi1's p orbital along the axis of Vzz holds 1.24 electrons, and the two across it 1.25 each on average; Bi2's p orbital along the axis of Vzz holds 1.24 electrons, and the two across it 1.25 each on average. These counts move charge from anions to cations, so they compare only between sites with like neighbours, and to about 0.03 electron. In our tests an imbalance of under 0.2 electron followed the gradient poorly.", "At La1, La2 and Te, a coarser mesh of k-points may change the gradient by up to a quarter, or by 0.04 × 10²¹ V/m² where it is small.", "Where the asymmetry is near 1, Vzz's sign and axis say little.", "The remaining notes are on the crystal's structure and ground state.", "The magnetic order is undecided, since the lowest states are too close to rank with confidence. DFT often gives a metal weak moments that the real one lacks, so this one's may not be real."]}, "run_times": {"this_property": ["r²SCAN+rVV10 single point with electric field gradients (14 atoms, 500 k-points, spin-polarised, 800 eV cutoff): 12 min on 16 vCPUs (AMD EPYC).", "r²SCAN+rVV10 single point with electric field gradients (14 atoms, 192 k-points, spin-polarised, 800 eV cutoff): 9.2 min on 32 vCPUs (AMD EPYC).", "r²SCAN+rVV10 single point, 2 runs (14 atoms, 192 k-points, spin-polarised): 86 s to 4.2 min each on 16 vCPUs (AMD EPYC).", "Together these used 9.5 vCPU-hours."]}}